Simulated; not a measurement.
{"formula": "InGaP2", "space_group": "R3m", "property": "point defect", "of": {"defect": "Mg on In's site"}, "method": {"name": "DD-RSH-CAM supercell at one k-point, with the atoms held where r²SCAN left them after a search in PBEsol, and corrected for its size", "program": "VASP 6.6.1, with our DFT code for the band gap and the permittivities, and pydefect 0.10.1 for the correction", "known_error": "Four deep acceptors' levels were 0.4 to 1.2 eV deeper than measured."}, "notes": ["Charges from +1 to −1 were calculated, in a supercell of 48 atoms whose images lie 10.6 Å apart. There, at one mean-value k-point, away from Γ, VASP relaxed eight defect structures with PBEsol, and then, with r²SCAN, the best at each charge that the defect held. A relaxation stops, often at its first step in the second functional, once it is predicted to gain under 4 meV more in the first or 8 meV in the second, and that gain is counted. One that runs out of steps may have up to 50 meV left. The size correction (after Kumagai and Oba) uses a static permittivity of 12.2 to 12.4 by axis.", "Only the nearest neighbours are listed, so longer bonds may be left out.", "A shallow level's depth isn't the hybrid's own, since the model takes its mass and permittivity from the study in r²SCAN."], "caution": "Some of these results are doubtful; see the notes after them.", "values": {"host_band_gap_eV": 1.56, "stable_charges": [0, -1], "transition_levels": [{"charges": "0/-1", "above_valence_band_eV": 0.04, "below_conduction_band_eV": 1.52, "kind": "shallow acceptor"}]}, "structure": {"cell": {"a": 4.014, "c": 19.761}, "sites": [["In", "3a", 0, 0, 0], ["Ga", "3a", 0, 0, 0.4997], ["P", "3a", 0, 0, 0.1293], ["P", "3a", 0, 0, 0.6187]], "relaxed_in": "r²SCAN", "starting_structure": "a calculated one from the Materials Project"}, "ground_state": {"method": "r²SCAN", "program": "our DFT code", "energy_above_hull_meV_per_atom": 42, "magnetic_order": "none"}, "notes_on_the_results": {"notes": ["VASP then ran DD-RSH-CAM on two of the defect's structures and on the perfect cell, with the atoms held. Those are the states that were stable in r²SCAN or might become so, and the hybrid hasn't tested any other charge. The valence-band top is the perfect cell's highest level, moved by r²SCAN's step from its k-point to the true top, and the gap of 1.6 eV is DD-RSH-CAM's by our DFT code. DD-RSH-CAM's share of exact exchange falls from 100% at short range to 10% at long range, which is the inverse of the crystal's electronic permittivity, and is half way between at 0.4 Å.", "As the Fermi level rises through the gap, the defect's charge goes from 0 to −1. (0/−1) is shallow: no deeper state of its hole was found, and a hydrogen-like model with a calculated band mass of 0.44 free-electron masses binds it by roughly 0.039 eV. No positive state was found to be stable in the gap.", "Counting from the valence-band top, the study from r²SCAN's energies, in HSE06's gap of 1.5 eV, has (0/−1) shallow, about 0.039 eV from the valence-band top by a hydrogen-like model.", "At a charge of −1, it has 4 P at 2.46 to 2.51 Å, where In had 4 P at 2.50 to 2.55 Å.", "In DD-RSH-CAM some of the charge is in a band at a charge of 0, so that state is left out.", "These further numbers aren't settled. A state at a charge of 0 isn't counted, since some of the charge is in a band. If it is counted, then by DD-RSH-CAM's own states, at 0 and −1, (0/−1) lies 0.18 eV above the valence-band top. The energy of so spread a hole depends on the cell. At its one k-point, the perfect crystal's highest filled level lies 0.21 eV below the valence-band top, and the hole gains up to 0.19 eV by exchange with itself.", "The remaining notes are on the crystal's structure and ground state.", "Another structure of this formula, one from Alexandria in space group I-42d, lies 30 meV per atom below the crystal.", "At its size, the gap in r²SCAN is typically 20 to 40% too narrow, by our tests, and can be under half the real one."]}, "run_times": {"this_property": ["Our DFT code, r²SCAN DFPT permittivity and Born charges with their ground state (4 atoms, 256 k-points, 864-point k-mesh for the density and further k-points of its own for the field's response): 76 s on 4 vCPUs (Intel Xeon 6975P-C).", "Our DFT code, RPA@r²SCAN dielectric matrix at one q-point with its ground state (4 atoms, 4 k-points, 825 empty bands, 150 eV screening cutoff): 4 s on 4 vCPUs (AMD EPYC).", "Our DFT code, DD-RSH-CAM single point (4 atoms, 196 k-points): 13 s on 16 vCPUs (AMD EPYC).", "Our DFT code, DD-RSH-CAM's screened stand-in single point with band energies (4 atoms, 196 k-points, bands at 1 k-point): 40 s on 16 vCPUs (Intel Xeon).", "Our DFT code, r²SCAN single point (4 atoms, 108 k-points): 6 s on 4 vCPUs (AMD EPYC).", "Our DFT code, HSE06 single point with band energies (4 atoms, 196 k-points, bands at 1 k-point): 26 s on 16 vCPUs (AMD EPYC).", "Our DFT code, r²SCAN single point with band energies (4 atoms, 196 k-points, bands at 4 k-points): 5 s on 4 vCPUs (AMD EPYC).", "Our DFT code, r²SCAN DFPT Γ-point phonons, permittivity and Born charges with their ground state (4 atoms, 256 k-points, 864-point k-mesh for the density and further k-points of its own for the field's response): 25 s on 16 vCPUs (AMD EPYC).", "pydefect, finite-size charge corrections, 8 runs: 2 to 3 s each on 4 vCPUs, summing to 19 s.", "Its runs, timed or not, include those on the perfect crystal, and the semilocal search for the defect's structures."]}}